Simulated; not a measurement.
{"formula": "La3MnFe8", "space_group": "R3m", "property": "band gap", "method": {"name": "HSE06, without phonons or spin–orbit coupling", "program": "dft", "known_error": "In our tests HSE06 closed several narrow gaps, of up to 0.3 eV, and an optical one of 0.75 eV. A zero can also be false where the real crystal has a lower symmetry."}, "notes": ["The remaining notes are on the crystal's structure and ground state.", "r²SCAN puts the magnetic metals Cr, Fe and Co too low in energy beside many of their compounds, so one that has been made can seem unstable, most of all where that element is among its competing phases.", "r²SCAN can give a metal moments that are too large, or that the real one lacks, and can choose the wrong order."], "structure": {"cell": {"a": 5.212, "c": 25.559}, "sites": [["La", "3a", 0, 0, 0], ["La", "3a", 0, 0, 0.1291], ["La", "3a", 0, 0, 0.5101], ["Mn", "3a", 0, 0, 0.6324], ["Fe", "3a", 0, 0, 0.3173], ["Fe", "3a", 0, 0, 0.8187], ["Fe", "9b", 0.1667, 0.8333, 0.904], ["Fe", "9b", 0.1703, 0.8297, 0.3972]], "relaxed_in": "r²SCAN", "starting_structure": "a guess, made by putting other elements into a known structure and scaling its cell"}, "values": {"band_gap_eV": 0.0}, "ground_state": {"method": "r²SCAN", "program": "dft", "energy_above_hull_meV_per_atom": 196, "band_gap_eV": 0.0, "magnetic_order": "ferromagnetic"}, "notes_on_the_results": {"notes": ["Neither spin has a gap at the Fermi level in HSE06."]}, "run_times": {"this_property": ["HSE06 single point with band energies (12 atoms, 108 k-points, bands at 10 k-points, spin-polarised): 4.0 min on 16 vCPUs (AMD EPYC).", "HSE06 single point (12 atoms, 108 k-points, spin-polarised): 75 s on 16 vCPUs (AMD EPYC).", "Together these used 84 vCPU-minutes."]}}